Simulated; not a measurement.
{"formula": "SrAg2SnSeS3", "space_group": "P1", "property": "large polarons", "method": {"name": "r²SCAN+rVV10, by Fröhlich's model and Feynman's solution of it, from the band masses, the Born charges and the vibrations at Γ, with the response to a field in r²SCAN", "program": "dft", "known_error": "In our tests on six simple semiconductors and halides, the electrons' coupling lay within 20% of the value that follows from measurements in five (listed by Devreese, arXiv:cond-mat/0004497) and was half of it in CuCl (whose measured phonon we took from memory), and holes, edges of d or f bands and compounds of Pb, Bi or Po weren't tested."}, "notes": ["Spin–orbit coupling is left out. Where an edge is made of the levels of Sn or Se, other than s levels, it can change that carrier's mass severalfold, and the other values change with the mass.", "Masses are in electron masses, at the polar phonons' energy from each band edge, and α is the Fröhlich coupling. The model leaves out short-range forces, which can trap a carrier whatever its α.", "Here k is in the reciprocal vectors of the cell that is given.", "The remaining notes are on the crystal's structure and ground state.", "r²SCAN+rVV10 puts Cu's and Ag's filled d levels too high, so such a compound's gap is typically 0.6 to 1.1 eV too narrow, and can close."], "caution": "Some of these results are doubtful; see the notes after them.", "values": {"electron_frohlich_coupling": 1.09, "electron_polaron_binding_meV": 24, "electron_polaron_mass_m_e": 0.34, "hole_frohlich_coupling": 1.34, "hole_polaron_binding_meV": 29, "hole_polaron_mass_m_e": 0.52, "mean_longitudinal_polar_phonon_meV": 21}, "structure": {"cell": {"a": 6.285, "b": 6.317, "c": 6.347, "alpha": 111.69, "beta": 113.09, "gamma": 103.3}, "sites": [["Ag", "1a", 0, 0, 0], ["Ag", "1a", 0.3934, 0.3636, -0.0029], ["Sr", "1a", 0.193, 0.6754, 0.5077], ["Sn", "1a", 0.6808, 0.1618, 0.4901], ["Se", "1a", 0.0678, 0.551, 0.9087], ["S", "1a", 0.3046, 0.1856, 0.489], ["S", "1a", 0.6654, 0.1482, 0.1009], ["S", "1a", 0.7125, 0.7953, 0.5051]], "relaxed_in": "r²SCAN+rVV10", "starting_structure": "a calculated one from the Open Quantum Materials Database"}, "ground_state": {"method": "r²SCAN+rVV10", "program": "dft", "energy_above_hull_meV_per_atom": 29, "magnetic_order": "none"}, "notes_on_the_results": {"notes": ["ε∞ is 6.71 and ε₀ is 14.0, and 1/ε∞ − 1/ε₀, as a mean over directions, is 0.0777. The longitudinal polar modes that screen most lie between 10 and 45 meV. One mean stands for them only roughly.", "Electrons, at Γ: the conductivity mass is 0.28, and α uses ⟨√m⟩² = 0.28. Summed over the polar modes, α is 1.09, and with a mean phonon of 21 meV the length √(ħ/2mω) is 25.1 Å. The polaron is bound by 23.6 meV, and its mass is 0.34.", "Holes, at the zone-boundary point k = (0.5, 0.5, −0.5): the conductivity mass is 0.40, and α uses ⟨√m⟩² = 0.43. Summed over the polar modes, α is 1.34, and with a mean phonon of 21 meV the length √(ħ/2mω) is 20.4 Å. The polaron is bound by 29.1 meV, and its mass is 0.52. By direction and band, the masses run from about 0.29 to 0.96 or more, so one mass stands for them only roughly.", "With so narrow a calculated gap, ε∞ and a light band's mass can be far off, and the polarons' values with them."]}, "run_times": {"this_property": ["r²SCAN+rVV10 finite-difference Γ-point phonons with their ground state (8 atoms, 5×5×5 k-mesh): 3.6 min on 16 vCPUs (Intel Xeon).", "r²SCAN DFPT permittivity and Born charges with their ground state (8 atoms, 5×5×5 k-mesh, further k-points of its own for the field's response): 54 s on 16 vCPUs (AMD EPYC).", "r²SCAN+rVV10 single point with band energies, 2 runs (8 atoms, 5×5×5 k-mesh, bands at 189 k-points): 16 to 24 s each on 16 vCPUs (Intel Xeon).", "Together these used 82 vCPU-minutes."]}}